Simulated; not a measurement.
{"formula": "BaZnSn", "space_group": "P6_3/mmc", "property": "band gap", "method": {"name": "HSE06, without phonons or spin–orbit coupling, but for the values that name the coupling", "program": "dft", "known_error": "In our tests HSE06 closed several narrow gaps, of up to 0.3 eV, and an optical one of 0.75 eV. A zero can also be false where the real crystal has a lower symmetry."}, "values": {"band_gap_eV": 0.0, "band_gap_with_spin_orbit_eV": 0.0}, "structure": {"cell": {"a": 4.692, "c": 9.976}, "sites": [["Ba", "2a", 0, 0, 0], ["Zn", "2c", "1/3", "2/3", 0.25], ["Sn", "2d", "1/3", "2/3", 0.75]], "relaxed_in": "r²SCAN", "starting_structure": "a measured one from the Crystallography Open Database"}, "ground_state": {"method": "r²SCAN", "program": "dft", "energy_above_hull_meV_per_atom": 0, "band_gap_eV": 0.0, "band_gap_with_spin_orbit_eV": 0.0, "magnetic_order": "none"}, "notes_on_the_results": {"notes": ["The valence and conduction bands overlap, by at least 0.44 eV.", "When HSE06 is made self-consistent with spin–orbit coupling, any gap is still under 0.05 eV."]}, "run_times": {"this_property": ["HSE06 single point (6 atoms, 108 k-points): 32 s on 16 vCPUs (AMD EPYC).", "HSE06+SOC single point (6 atoms, 108 k-points): 1.9 min on 16 vCPUs (AMD EPYC).", "Together these used 40 vCPU-minutes."]}}